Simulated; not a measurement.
{"formula": "MnSiN2", "space_group": "Pna2_1", "property": "dielectric response", "method": {"name": "r²SCAN finite displacements for the vibrations and the Born charges, by forces and Berry phases, and HSE06 perturbation theory for the electronic permittivity, at 0 K, in its magnetic order", "program": "dft", "known_error": "In our tests of this method on magnetic insulators in which HSE06 gave a value, most of them with a U, the electronic permittivity was typically 5% from the measured one (12 crystals, whose mean errors reached 10%), and the static one typically 7% (15, many measured at room temperature, whose mean errors reached 21%)."}, "notes": ["Perturbation theory here doesn't take r²SCAN with spin, so the electronic permittivity is HSE06's, on the same structure.", "The indices and the reflectance, at normal incidence, hold well below the gap and above the vibrations, and the polarisability is by Clausius and Mossotti's relation. A single permittivity is a mean over directions, and the single index and the reflectance follow from the mean electronic permittivity. The principal indices are listed lowest first, and the birefringence is their spread.", "Tensors have x along a and y in the plane of a and b, and a Born tensor is that of the atom at its site's listed position, with a row for each direction of the field. An element's sites are numbered in the structure's order.", "The listed frequencies are harmonic, at Γ and transverse, with each degenerate set given once. Stability away from Γ wasn't calculated.", "The static permittivity is for a cell that keeps its shape, so it leaves out any part from a piezoelectric strain.", "The remaining notes are on the crystal's structure and ground state.", "A real form can lie above another if it is made at high pressure or temperature. DFT can also misrank two forms, as r²SCAN puts rutile above anatase, and hcp Co above bcc.", "r²SCAN can choose the wrong magnetic order, or give one to a crystal that really has none."], "caution": "The crystal's structure or ground state is in some doubt; see the notes after the results.", "values": {"static_permittivity": 9.8, "electronic_permittivity": 5.09, "ionic_permittivity": 4.71, "refractive_index": 2.26, "principal_refractive_indices": [2.245, 2.26, 2.265], "birefringence": 0.019, "reflectance_below_the_gap": 0.149, "electronic_polarisability_Å3_per_formula_unit": 5.9, "static_permittivity_tensor": [[9.49, 0, 0], [0, 9.31, 0], [0, 0, 10.6]], "electronic_permittivity_tensor": [[5.11, 0, 0], [0, 5.04, 0], [0, 0, 5.13]], "born_charges_e": [{"site": "Mn", "mean": 1.98, "tensor": [[1.8, 0.08, -0.09], [-0.06, 1.97, 0.04], [-0.11, -0.1, 2.16]]}, {"site": "Si", "mean": 3.33, "tensor": [[3.31, 0.02, 0.16], [-0.04, 3.38, 0.13], [-0.02, -0.06, 3.32]]}, {"site": "N1", "mean": -2.65, "tensor": [[-2.33, -0.22, 0.03], [-0.2, -2.67, 0.23], [0.02, 0.3, -2.97]]}, {"site": "N2", "mean": -2.65, "tensor": [[-2.78, 0.33, -0.05], [0.26, -2.67, -0.16], [-0.08, -0.09, -2.51]]}], "infrared_active_frequencies_cm-1": [147, 155, 170, 170, 177, 194, 260, 270, 294, 296, 380, 412, 432, 459, 474, 485, 494, 512, 524, 564, 592, 617, 659, 687, 699, 708, 748, 871, 874, 877, 906, 907, 944], "permittivity_that_each_adds": [0.01, 0.02, 0.0, 0.0, 0.01, 0.01, 0.27, 0.56, 0.01, 0.29, 0.0, 0.06, 0.0, 0.05, 0.01, 0.28, 0.19, 0.44, 0.03, 0.42, 0.0, 0.04, 0.13, 0.46, 0.13, 0.46, 0.01, 0.0, 0.29, 0.21, 0.24, 0.03, 0.04], "other_optical_frequencies_cm-1": [141, 171, 186, 302, 378, 406, 539, 552, 616, 734, 900, 923], "highest_polar_longitudinal_frequency_cm-1": 1002}, "structure": {"cell": {"a": 5.234, "b": 6.446, "c": 5.074}, "sites": [["Mn", "4a", 0.077, 0.1252, 0], ["Si", "4a", 0.0692, 0.6249, 0.0028], ["N", "4a", 0.0511, 0.5926, 0.3441], ["N", "4a", 0.1112, 0.1579, 0.413]], "relaxed_in": "r²SCAN", "starting_structure": "a measured one from the Crystallography Open Database"}, "ground_state": {"method": "r²SCAN", "program": "dft", "energy_above_hull_meV_per_atom": 7, "magnetic_order": "antiferromagnetic"}, "notes_on_the_results": {"notes": ["Of the 4.71 that the ions add to the mean permittivity, 0.56 comes from the vibration at 270 cm⁻¹ (kinetic energy 48% Mn, 31% Si and 20% N), 0.46 from that at 708 cm⁻¹ (57% N and 42% Si) and 0.46 from that at 687 cm⁻¹ (51% Si and 49% N). The lowest vibration that adds 0.1 or more is at 260 cm⁻¹ (49% Mn, 33% Si and 18% N), and adds 0.27. The polar vibrations' mean frequency, weighted by what each adds and taken over inverse squares, is 437 cm⁻¹. That leaves out those under 260 cm⁻¹, which together add only 0.04.", "The lowest optical vibration's kinetic energy is 78% Mn and 15% N, and the highest one's 83% N and 17% Si.", "For comparison, the crystal was relaxed again and calculated wholly in PBEsol, with a U of 3.9 eV on Mn. Its volume there is 2.0% larger. That gives a mean electronic permittivity of 5.55 and a static one of 10.3, with the lowest vibration at 146 cm⁻¹. That relaxation, and any run in PBEsol with phonons or Berry phases, count in this record's times, but not in its values.", "The remaining notes are on the crystal's structure and ground state.", "The crystal lies 7 meV per atom above another structure of this formula, one from our own calculations in space group I-42d.", "Without a U, the gap in r²SCAN of a compound with moments on an open d shell can be several times too narrow."]}, "run_times": {"this_property": ["r²SCAN finite-difference Γ-point phonons with their ground state (16 atoms, 96 k-points, spin-polarised): 10 min on 16 vCPUs (AMD EPYC).", "r²SCAN single point with Berry-phase polarisation, 25 runs (16 atoms, 180 k-points, spin-polarised): 51 s to 1.7 min each on 16 vCPUs (AMD EPYC), summing to 28 min.", "HSE06 single point (16 atoms, 36 k-points, spin-polarised): 36 s on 16 vCPUs (AMD EPYC).", "HSE06 DFPT permittivity and Born charges with their ground state (16 atoms, 36 k-points, spin-polarised): 10 min on 32 vCPUs (AMD EPYC).", "PBEsol+U single point (16 atoms, 72 k-points, spin-polarised): 17 s on 4 vCPUs (AMD EPYC).", "PBEsol+U single point (16 atoms, 200 k-points, spin-polarised): 16 s on 16 vCPUs (AMD EPYC).", "PBEsol+U relaxation (16 atoms, 72 k-points, spin-polarised, 6 steps): 13 s on 16 vCPUs (AMD EPYC).", "PBEsol+U single point with band energies, 2 runs (16 atoms, 200 k-points, spin-polarised): 17 s (bands at 20 k-points) and 28 s (bands at 130 k-points) on 16 vCPUs (AMD EPYC).", "PBEsol+U DFPT Γ-point phonons, permittivity and Born charges with their ground state (16 atoms, 72 k-points, 288-point k-mesh for the field's response in a reduced basis, 640-point k-mesh for the sum of the electric susceptibility, spin-polarised): 8.4 min on 16 vCPUs (AMD EPYC).", "Together these used 18 vCPU-hours."]}}